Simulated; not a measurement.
{"formula": "Ag3Au2Zn2", "space_group": "Immm", "property": "electric field gradients and quadrupole couplings", "method": {"name": "r²SCAN", "program": "dft", "known_error": "These runs use's own PAW data, which differ from the ground state's."}, "notes": ["The gradients are for atoms at rest. Vzz is the tensor's principal value of largest size. A coupling is the size of eQVzz/h, for the isotope's tabulated quadrupole moment Q (Stone, IAEA, INDC(NDS)-0833, 2021). A site's number counts its element's sites in the structure's order.", "Spin–orbit coupling is left out, which can move the gradients at and beside Au. In our tests it moved some heavy elements' by next to nothing, and Bi's in Bi₂Se₃ by over half."], "caution": "Some of these results are doubtful; see the notes after them.", "values": {"sites": {"Ag1": {"Vzz_1e21_V_per_m2": 4.06, "asymmetry": 0.0}, "Ag2": {"Vzz_1e21_V_per_m2": 2.98, "asymmetry": 0.49}, "Au": {"Vzz_1e21_V_per_m2": -7.79, "asymmetry": 0.86, "Vzz_axis": "along c (towards a neighbouring Au)", "isotope": "197Au", "quadrupole_coupling_size_MHz": 103, "highest_NQR_line_MHz": 57.4}, "Zn": {"Vzz_1e21_V_per_m2": 5.58, "asymmetry": 0.61, "isotope": "67Zn", "quadrupole_coupling_size_MHz": 16.4, "highest_NQR_line_MHz": 4.64}}}, "structure": {"cell": {"a": 2.896, "b": 4.234, "c": 19.045}, "sites": [["Ag", "2a", 0, 0, 0], ["Ag", "4j", 0.5, 0, 0.2911], ["Au", "4i", 0, 0, 0.4262], ["Zn", "4j", 0.5, 0, 0.1508]], "relaxed_in": "r²SCAN", "starting_structure": "a calculated one from the Alexandria database"}, "ground_state": {"method": "r²SCAN", "program": "dft", "energy_above_hull_meV_per_atom": 61, "magnetic_order": "none"}, "notes_on_the_results": {"notes": ["At Au, a coarser mesh of k-points changes the gradient by 6%.", "By Löwdin's projections in the DFT code, Au's d orbitals hold 9.79 electrons, and dxy + dx²−y² − (dxz + dyz)/2 − dz² is +0.01, with z along the axis of Vzz. These counts move charge from anions to cations, so they compare only between sites with like neighbours, and to about 0.03 electron. A positive imbalance makes Vzz more positive, but uneven p orbitals, which aren't counted, often outweigh it.", "The gradient at Au is less sure than the known error says. Those of linear gold(I) were 11 to 38% too small, and those of square-planar gold(III) up to 1.9 mm/s off, most of all where the measured one is near zero.", "At Ag1, Ag2 and Zn, a coarser mesh of k-points may change the gradient by up to a quarter, or by 0.04 × 10²¹ V/m² where it is small.", "Where the asymmetry is near 1, Vzz's sign and axis say little."]}, "run_times": {"this_property": ["r²SCAN single point with electric field gradients (7 atoms, 4,096 k-points): 2.9 min on 4 vCPUs (Intel Xeon).", "r²SCAN single point with electric field gradients on a coarser k-mesh as a check (7 atoms, 1,875 k-points): 42 s on 4 vCPUs (Intel Xeon).", "r²SCAN single point (7 atoms, 784 k-points): 32 s on 4 vCPUs (AMD EPYC).", "Together these used 16 vCPU-minutes."]}}